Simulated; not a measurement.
{"material": "amorphous SiO₂/largely crystalline HfO₂ with an oxide layer of 50% Al and 50% Dy, at 3.6×10¹⁴ cations/cm²", "family": "thinner and thicker dipole layers between amorphous silica and largely crystalline hafnia", "design": {"dopant": "Al", "codopant": "Dy", "share": 50, "cations": 4}, "added_cations_1e14_per_cm2": {"Al": 1.81, "Dy": 1.81}, "method": "Learned potentials made this structure. NEP89 quenched the two films, and PET-MAD relaxed them, and then, with every mass set to 25 u, melted the middle of the stack at 5000 K, held it at 3200 K for 4.5 ps, cooled it to 1400 K in 9 ps and then to 100 K, and relaxed it. r²SCAN in our DFT code at 500 eV (PAW, Γ point, dipole correction) then relaxed it for up to 12 steps, towards 0.12 eV/Å. Atoms tagged 0 stayed where the potentials put them, and those tagged 2 moved as one body. The undoped stacks' and crystalline oxides' values were calculated beforehand in our DFT code, with the same PAW files. A threshold shift is the vacuum step of a blank, which is the same stack with a layer of HfO₂, less this stack's. The learned potential is poor for open 4f shells, so it melted Y in place of Dy, and only the DFT relaxation tells the two apart. There Dy is trivalent, with its 4f electrons held in the core, so their levels are left out of the gap. The blank's layer has as many cations as this one. What HSE06 adds to the blank is taken from a blank with eight. No cell was tested for whether bonds still join the silica to the hafnia.", "check_against_measurements": "At this dose the method failed its check. With La, Al and Y, mean shifts from the blank were 0.165 V off, where predicting no shift gives 0.166, though the three came out in the measured order. From the stack with no layer, which wasn't the check's zero, they were 0.05 V off. The measured values were interpolated or scaled from other doses, and the other elements and quantities are unchecked at this one. Measured with Al alone, in other stacks: +40 mV for each 10¹⁴/cm² (Suarez-Segovia et al., IEEE Electron Device Letters), and +0.12 V for 0.56 nm of its oxide (Zheng et al., IEEE Transactions on Electron Devices, 2022). Measured with Dy alone, in other stacks: about −0.25 V from a 1 nm cap, of which an unknown share reached the interface (Van Elshocht et al., Journal of Vacuum Science and Technology B 27, 209, 2009).", "limits": "There is no silicon channel, gate metal or fixed charge, and the layer was put at the interface by hand. The potentials have no explicit long-range electrostatics. PET-MAD's energies favour large dipoles more than r²SCAN's do, so it probably exaggerates differences between layers. The slab's free faces can set its gap. The melt's height is fixed by an assumed volume for each oxide, which the added thickness mostly repeats.", "note": "This is one small glass. Its step scatters from glass to glass by 0.6 to 1.2 V, depending on the layer, so only the mean of many is a prediction. A state's shares are as our DFT code divides it among the atoms, and another division would give other shares.", "caution": "Some of these results are doubtful; see the notes after them.", "zero_of_the_shifts": "The blank only adds HfO₂ to HfO₂, which should shift nothing, yet its vacuum step lies 0.21 ± 0.05 V from that of the stack with no layer, for an unknown cause. So the zero of these shifts is unsure by about that much, and those from the blank were mostly more negative than the measured ones. This layer's mean shift is negative from the blank and positive from the stack with no layer, so the calculation doesn't show which way it moves a threshold.", "threshold_shift_of_all_cells_V": {"mean": -0.112, "standard_error": 0.088, "cells": 124, "mean_from_the_stack_with_no_layer": 0.103}, "r2SCAN": {"vacuum_step_hafnia_less_silica_eV": -1.734, "slab_gap_eV": 3.551, "highest_filled_state_shares": {"Si": 0.03, "O": 0.95, "Hf": 0.01, "Dy": 0.01, "Al": 0.0}, "lowest_empty_state_shares": {"Si": 0.0, "O": 0.46, "Hf": 0.54, "Dy": 0.0, "Al": 0.0}, "threshold_shift_V": 0.021, "largest_force_left_eV_per_angstrom": 0.204, "dopants": {"Al": {"effective_coordination_number": 3.92, "oxygen_bond_angstrom": 1.761, "share_of_its_oxygens_on_Si": 0.5, "share_of_its_oxygens_on_Hf": 0.75}, "Dy": {"effective_coordination_number": 4.79, "oxygen_bond_angstrom": 2.239, "share_of_its_oxygens_on_Si": 0.73, "share_of_its_oxygens_on_Hf": 0.55}}, "Si_O_Si_bridges": 41, "oxygens_on_one_Si": 14, "O_O_bonds": 0}, "structure_from_the_learned_potentials": {"cell_angstrom": [10.5, 10.5, 28.0], "elements": "Si O Si O O O O Si Si Si O Si Si O O O O O Si O O O Si Si O O Si O O Si Si O Si O O O O O Si O O Si O O O O O Si Si O O O O Si Si O O O O O O Si Si O O O O Si O Si O O O Hf Hf O Hf Hf O Hf Hf O O O O O O O O O Hf Hf Hf O O O O O O O Hf Hf Hf Hf O O O O Hf O O O Hf O O Hf O O O O O Hf O O O O O Hf O O O O Hf O Hf Hf Hf Hf O O O O O Hf O O O Dy O O Al Dy Al O", "tags": "1111100100001101100111010101011000010011100001010010110000011100101110112221112112112111112221111212111212121111121222121121221211121111121112211111111111", "positions_angstrom": [[6.555, 6.92, 9.855], [7.364, 10.204, 12.617], [0.907, 3.637, 10.577], [1.322, 8.775, 13.164], [7.324, 0.375, 10.121], [4.228, 0.771, 6.132], [3.615, 0.023, 8.486], [0.579, 6.666, 10.27], [8.544, 1.323, 6.248], [1.654, 8.799, 6.752], [7.317, 7.693, 6.229], [6.32, 3.353, 6.284], [7.795, 9.359, 14.031], [7.273, 3.444, 9.965], [10.498, 6.438, 8.673], [6.938, 5.859, 11.022], [0.545, 5.144, 10.889], [3.289, 8.769, 6.583], [4.272, 9.977, 7.101], [7.057, 8.341, 10.449], [10.426, 0.453, 12.308], [7.009, 7.961, 13.971], [1.027, 1.058, 5.963], [5.841, 3.28, 9.218], [3.034, 5.487, 8.149], [4.686, 2.619, 10.206], [7.544, 6.204, 6.871], [10.205, 7.51, 11.434], [8.376, 9.32, 8.112], [3.729, 3.415, 11.274], [7.473, 4.373, 11.319], [3.107, 3.1, 7.258], [0.102, 6.146, 7.093], [7.594, 2.522, 5.699], [7.888, 10.376, 5.832], [10.317, 2.41, 10.724], [9.104, 5.886, 6.564], [1.35, 9.315, 8.294], [1.762, 4.749, 15.908], [9.891, 10.494, 9.832], [2.065, 7.276, 10.306], [2.081, 4.222, 7.793], [1.308, 1.248, 7.569], [0.946, 4.78, 6.786], [2.177, 1.953, 5.185], [2.148, 3.031, 11.456], [8.712, 1.345, 7.892], [6.581, 9.756, 11.15], [7.343, 9.203, 6.832], [6.665, 4.953, 6.291], [6.513, 3.523, 12.342], [1.139, 9.95, 5.705], [5.014, 9.746, 11.366], [4.076, 5.666, 9.389], [8.544, 0.18, 9.016], [5.803, 9.532, 7.224], [6.145, 2.661, 7.762], [0.892, 7.412, 6.443], [7.179, 6.339, 8.45], [8.867, 4.128, 12.011], [1.372, 3.551, 9.049], [0.308, 0.837, 10.833], [2.012, 0.276, 8.68], [4.918, 3.121, 5.447], [3.656, 4.966, 10.802], [10.025, 1.533, 5.603], [1.811, 0.591, 10.256], [10.436, 7.898, 13.042], [5.28, 4.73, 8.859], [3.613, 2.255, 5.958], [4.892, 7.06, 9.682], [9.415, 9.079, 13.789], [2.057, 9.592, 20.966], [9.063, 7.92, 22.096], [0.324, 5.484, 20.488], [0.302, 6.164, 18.603], [9.025, 2.582, 19.807], [0.672, 0.105, 17.655], [9.073, 4.494, 20.994], [3.978, 2.585, 17.259], [5.42, 7.729, 18.38], [7.314, 6.675, 22.224], [2.482, 3.853, 17.047], [7.206, 1.057, 19.622], [5.562, 1.528, 21.671], [5.706, 5.163, 14.862], [9.12, 7.206, 16.6], [7.164, 6.164, 18.541], [4.234, 2.482, 15.246], [5.713, 3.59, 17.413], [3.804, 0.193, 21.503], [7.306, 0.192, 21.515], [5.561, 7.929, 22.09], [3.662, 8.712, 17.904], [3.823, 3.557, 19.341], [8.523, 2.113, 17.583], [2.506, 1.164, 17.599], [3.816, 9.115, 22.806], [10.192, 6.619, 13.988], [9.064, 1.524, 21.687], [0.634, 0.23, 14.297], [5.244, 7.289, 14.492], [3.63, 10.061, 16.446], [3.824, 5.487, 20.487], [0.122, 4.502, 15.96], [2.063, 1.528, 21.669], [0.705, 8.675, 18.348], [2.052, 7.021, 20.29], [6.64, 5.203, 16.823], [3.906, 1.225, 19.777], [7.504, 2.454, 14.673], [7.008, 8.931, 18.243], [2.072, 2.584, 19.962], [5.574, 4.501, 20.984], [8.266, 4.775, 15.788], [0.303, 0.19, 21.514], [5.554, 7.02, 20.284], [3.814, 6.673, 22.227], [5.26, 0.736, 17.157], [0.309, 9.11, 22.815], [4.143, 3.089, 12.816], [7.365, 0.298, 17.385], [7.303, 9.113, 22.815], [9.193, 9.979, 17.862], [2.073, 4.498, 20.985], [0.314, 6.669, 22.233], [7.333, 3.598, 19.544], [7.329, 5.485, 20.486], [0.308, 3.496, 19.458], [7.607, 10.199, 15.414], [4.475, 9.034, 15.06], [5.563, 9.593, 20.954], [9.25, 2.827, 15.767], [1.659, 9.753, 15.99], [5.801, 3.355, 14.165], [9.205, 7.972, 18.335], [5.596, 2.609, 20.02], [2.06, 7.924, 22.095], [1.978, 6.318, 16.285], [5.592, 6.929, 16.583], [0.419, 1.001, 19.595], [9.067, 7.017, 20.288], [9.057, 9.588, 20.969], [2.025, 7.133, 18.117], [2.279, 1.122, 13.959], [3.83, 6.212, 18.62], [2.214, 4.236, 14.462], [3.21, 8.469, 11.738], [10.456, 1.121, 16.113], [4.162, 7.09, 12.945], [2.892, 2.72, 14.031], [8.608, 2.059, 12.563], [9.622, 5.967, 15.49], [10.065, 2.168, 14.054]]}, "structure_after_r2SCAN": {"cell_angstrom": [10.5, 10.5, 28.0], "elements": "Si O Si O O O O Si Si Si O Si Si O O O O O Si O O O Si Si O O Si O O Si Si O Si O O O O O Si O O Si O O O O O Si Si O O O O Si Si O O O O O O Si Si O O O O Si O Si O O O Hf Hf O Hf Hf O Hf Hf O O O O O O O O O Hf Hf Hf O O O O O O O Hf Hf Hf Hf O O O O Hf O O O Hf O O Hf O O O O O Hf O O O O O Hf O O O O Hf O Hf Hf Hf Hf O O O O O Hf O O O Dy O O Al Dy Al O", "tags": "1111100100001101100111010101011000010011100001010010110000011100101110112221112112112111112221111212111212121111121222121121221211121111121112211111111111", "positions_angstrom": [[6.554, 6.879, 9.864], [7.418, 10.087, 12.572], [0.952, 3.61, 10.589], [1.354, 8.656, 13.043], [7.38, 0.369, 10.154], [4.228, 0.771, 6.132], [3.615, 0.023, 8.486], [0.627, 6.63, 10.218], [8.544, 1.323, 6.248], [1.654, 8.799, 6.752], [7.317, 7.693, 6.229], [6.32, 3.353, 6.284], [7.842, 9.152, 13.895], [7.284, 3.447, 9.941], [10.498, 6.438, 8.673], [6.882, 5.8, 11.045], [0.634, 5.129, 10.884], [3.289, 8.769, 6.583], [4.272, 9.977, 7.101], [7.088, 8.297, 10.439], [10.31, 0.258, 12.185], [7.078, 7.751, 13.726], [1.027, 1.058, 5.963], [5.856, 3.304, 9.194], [3.034, 5.487, 8.149], [4.7, 2.602, 10.129], [7.544, 6.204, 6.871], [10.206, 7.469, 11.323], [8.376, 9.32, 8.112], [3.791, 3.403, 11.217], [7.49, 4.326, 11.328], [3.107, 3.1, 7.258], [0.102, 6.146, 7.093], [7.594, 2.522, 5.699], [7.888, 10.376, 5.832], [10.388, 2.364, 10.765], [9.104, 5.886, 6.564], [1.35, 9.315, 8.294], [1.795, 4.53, 15.641], [9.953, 10.51, 9.711], [2.11, 7.246, 10.235], [2.081, 4.222, 7.793], [1.308, 1.248, 7.569], [0.946, 4.78, 6.786], [2.177, 1.953, 5.185], [2.218, 3.003, 11.446], [8.712, 1.345, 7.892], [6.622, 9.713, 11.125], [7.343, 9.203, 6.832], [6.665, 4.953, 6.291], [6.644, 3.354, 12.355], [1.139, 9.95, 5.705], [5.058, 9.773, 11.313], [4.075, 5.681, 9.38], [8.544, 0.18, 9.016], [5.803, 9.532, 7.224], [6.145, 2.661, 7.762], [0.892, 7.412, 6.443], [7.179, 6.339, 8.45], [8.926, 4.107, 11.93], [1.391, 3.526, 9.052], [0.323, 0.779, 10.796], [2.012, 0.276, 8.68], [4.918, 3.121, 5.447], [3.689, 4.954, 10.787], [10.025, 1.533, 5.603], [1.844, 0.547, 10.272], [10.484, 7.754, 12.923], [5.286, 4.752, 8.843], [3.613, 2.255, 5.958], [4.898, 7.07, 9.681], [9.466, 8.874, 13.711], [2.134, 9.106, 20.705], [9.14, 7.434, 21.836], [0.401, 4.998, 20.227], [0.375, 5.811, 18.347], [9.115, 2.142, 19.557], [0.722, -0.202, 17.392], [9.15, 4.008, 20.733], [4.04, 2.44, 16.965], [5.492, 7.364, 18.187], [7.391, 6.189, 21.963], [2.579, 3.708, 16.786], [7.293, 0.596, 19.393], [5.638, 1.042, 21.41], [5.788, 5.067, 14.469], [9.005, 6.781, 16.38], [7.193, 5.714, 18.288], [4.138, 2.061, 14.989], [5.794, 3.429, 16.548], [3.881, -0.294, 21.242], [7.382, -0.294, 21.254], [5.638, 7.442, 21.829], [3.765, 8.401, 17.742], [3.984, 3.112, 19.008], [8.668, 1.731, 17.437], [2.444, 1.118, 17.595], [3.893, 8.628, 22.546], [10.336, 6.433, 13.816], [9.141, 1.038, 21.426], [0.713, 0.033, 14.05], [5.297, 7.113, 14.229], [3.827, 9.835, 16.354], [3.901, 5.001, 20.226], [0.172, 4.253, 15.786], [2.14, 1.042, 21.408], [0.817, 8.317, 17.98], [2.129, 6.535, 20.029], [6.807, 5.098, 16.41], [3.987, 0.745, 19.568], [7.569, 2.118, 14.524], [7.085, 8.556, 18.076], [2.156, 2.035, 19.611], [5.651, 4.015, 20.722], [8.334, 4.472, 15.32], [0.38, -0.296, 21.253], [5.631, 6.534, 20.023], [3.89, 6.187, 21.966], [5.35, 0.61, 17.118], [0.386, 8.624, 22.554], [4.265, 3.012, 12.715], [7.476, -0.069, 17.264], [7.38, 8.627, 22.554], [9.289, 9.571, 17.65], [2.15, 4.012, 20.724], [0.391, 6.183, 21.972], [7.372, 3.127, 19.254], [7.406, 4.998, 20.225], [0.392, 3.053, 19.176], [7.617, 9.899, 15.31], [4.66, 8.887, 14.964], [5.64, 9.107, 20.694], [9.294, 2.537, 15.57], [1.906, 9.691, 15.784], [5.829, 3.125, 14.168], [9.336, 7.554, 18.107], [5.675, 2.092, 19.775], [2.137, 7.438, 21.834], [2.027, 6.102, 15.998], [5.667, 6.741, 16.325], [0.46, 0.554, 19.365], [9.143, 6.531, 20.028], [9.134, 9.102, 20.708], [2.129, 6.765, 17.885], [2.28, 0.9, 13.435], [3.919, 5.813, 18.364], [2.215, 3.974, 14.21], [3.235, 8.534, 11.593], [10.429, 0.752, 15.851], [4.135, 7.093, 12.748], [2.892, 2.476, 13.703], [8.603, 1.986, 12.447], [9.68, 5.662, 15.206], [10.174, 2.063, 13.883]]}, "notes_on_the_results": {"known_limit": "Where our DFT code holds a lanthanide's 4f shell in the core, it uses pslibrary's PAW files with an added f projector. That projector was set by agreement with VASP, so a repeat in VASP isn't wholly independent. "}, "run_times": ["melt and quench of 2 cells with the learned potential PET-MAD, 64 runs (154 atoms): 1,965 to 4,939 s each on 4 vCPUs (AMD EPYC, Intel Xeon).", "r²SCAN relaxation in our DFT code, 126 runs (154 atoms): 100 to 594 s each on 16 vCPUs (AMD EPYC, Intel Xeon).", "HSE06 single point in our DFT code, 4 runs (154 atoms): 413 to 609 s each on 16 vCPUs (AMD EPYC)."]}